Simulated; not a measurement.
{"formula": "CdSnP2", "space_group": "I-42d", "property": "sound speeds, the Debye temperature, and rough estimates of the thermal conductivity", "method": {"name": "Christoffel's equation for sound, starting from the crystal as relaxed in r²SCAN", "program": "dft", "run_in": "r²SCAN", "by_quantity": ["Debye temperature, longitudinal speed of sound, transverse speed of sound: r²SCAN, from the elastic constants"], "in_general": "The elastic constants, from strained cells in the ground state's own method, give the speeds and the Debye temperature. Cahill's model gives the conductivity of a glass, and Slack's formula a rough one for the crystal, with no scattering calculated and the anharmonicity guessed from Poisson's ratio. In our test on 51 measured crystals, with r²SCAN's elastic constants, Slack's was typically off by a factor of 2.6, either way. The ground state's own program gives the stresses. Our own scripts fit the elastic constants to them, and apply the published formulas."}, "values": {"longitudinal_sound_speed_of_a_polycrystal_in_km/s": 4.74, "shear_sound_speed_of_a_polycrystal_in_km/s": 2.57, "Debye_mean_of_the_sound_speeds_in_km/s": 2.84, "highest_sound_speed_in_any_direction_in_km/s": 5.06, "lowest_sound_speed_in_any_direction_in_km/s": 2.03, "acoustic_impedance_of_a_polycrystal_in_MRayl": 22.6, "Debye_temperature_from_the_elastic_constants_in_K": 287, "least_lattice_thermal_conductivity_at_300_K_by_Cahill's_model_in_W/(m_K)": 0.59, "lattice_thermal_conductivity_at_300_K_by_Slack's_formula_in_W/(m_K)": 4.5}, "structure": {"cell": {"a": 5.933, "c": 11.598}, "sites": [["Cd", "4a", 0, 0, 0], ["Sn", "4b", 0, 0, 0.5], ["P", "8d", 0.2577, 0.25, 0.125]], "relaxed_in": "r²SCAN", "starting_structure": "a calculated one from the Materials Project"}, "notes_on_the_results": {"notes": ["Sound, from the elastic constants by the DFT code's r²SCAN: in a polycrystal 4.74 km/s lengthwise and 2.57 in shear, from a bulk modulus of 65.0 GPa, a shear modulus of 31.5 GPa and a density of 4.77 g/cm³. Its acoustic impedance is 22.6 MRayl.", "The three waves' speeds in km/s are 4.40, 3.01 and 2.97 along a; 4.35, 3.01 and 3.01 along c. Over all directions they range from 2.03 to 5.06.", "Debye temperature: 287 K, from a mean speed of 2.84 km/s, which is over the single crystal's directions and weights the slowest waves most.", "Cahill's model gives 0.59 W/(m K) at 300 K for the conductivity that its lattice would have as a glass, which is roughly the least that it could have.", "Slack's formula gives 4.5 W/(m K) at 300 K, for 8 atoms in the primitive cell and a Grüneisen parameter of 1.72, which is only guessed from Poisson's ratio, 0.29. No scattering of phonons was calculated."]}, "run_times": {"this_calculation": ["r²SCAN relaxation in a fixed cell for the elastic constants, 4 runs (8 atoms, 245 k-points): from 16 s (5 steps) to 77 s (4 steps) on 16 vCPUs, summing to 2.3 min."]}}